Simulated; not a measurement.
{"formula": "NbSbO4", "space_group": "Pna2_1", "property": "relaxed structure and ground state", "method": {"name": "HSEsol", "program": "dft", "in_general": "The crystal is relaxed with density functional theory in a plane-wave PAW code, using HSEsol, a hybrid of PBEsol with a quarter of exact exchange at short range, with spin. DFT starts from a learned potential's guess (PET-MAD or PET-OMat) where that lies near the starting structure, and from the starting structure too where the guess goes far. A few collinear magnetic orders are tried wherever a moment survives, and the relaxation keeps the starting symmetry unless such an order lowers it. All this is at 0 K, for perfectly ordered crystals, without zero-point energy, spin–orbit coupling, a Hubbard U or long-range dispersion forces. Here r²SCAN relaxes each crystal first and searches its magnetic orders. HSEsol then relaxes it again on a coarser k-mesh, and its energy is corrected to the usual mesh by the change that r²SCAN shows between the two. In HSE06, where we tested it, that leaves an error of about 2 meV per atom in an insulator, and up to 20 in a metal. Where both functionals give a crystal no moments and a gap of over 0.15 eV, and r²SCAN shows that the coarser mesh displaces its structure, that is corrected in the same way.", "caveats": ["HSEsol keeps HSE06's screening length, which HSE06's authors chose partly by its agreement with 13 solids' measured band gaps, and this crystal may have been among them."]}, "structure": {"cell": {"a": 5.505, "b": 4.891, "c": 11.763}, "sites": [["Nb", "4a", 0.1099, 0.0123, 0], ["Sb", "4a", 0.0352, 0.4519, 0.2523], ["O", "4a", 0.0761, 0.7047, 0.4378], ["O", "4a", 0.1328, 0.2219, 0.5398], ["O", "4a", 0.1503, 0.8342, 0.8376], ["O", "4a", 0.1772, 0.1671, 0.1478]], "relaxed_in": "HSEsol", "starting_structure": "a measured one from the Crystallography Open Database", "before_relaxation": {"space_group": "Pna2_1", "cell": {"a": 5.557, "b": 4.932, "c": 11.795}, "sites": [["Nb", "4a", 0.1055, 0.0083, 0], ["Sb", "4a", 0.0255, 0.4484, 0.2516], ["O", "4a", 0.0818, 0.7112, 0.4418], ["O", "4a", 0.1303, 0.2233, 0.5443], ["O", "4a", 0.1529, 0.8324, 0.8397], ["O", "4a", 0.1779, 0.1655, 0.1505]]}}, "values": {"volume_Å3_per_atom": 13.2, "density_g_per_cm3": 5.84, "formation_energy_eV_per_atom": -2.222, "band_gap_eV": 3.68, "least_direct_gap_eV": 3.77, "magnetic_order": "none"}, "measured": ["Measured at an unlisted temperature: a = 5.557 Å, b = 4.932 Å and c = 11.795 Å (Kristallografiya 26, 341, 1981; COD 1530606). The relaxed volume is 2.0% smaller. In the measured cell, the relaxed fractional coordinates put every atom within 0.07 Å of its measured place."], "notes_on_the_results": {"notes": ["Relaxed NbSbO₄: space group Pna2_1, 24 atoms in the primitive cell, 13.20 Å³ per atom, 5.84 g/cm³", "Neighbours: Nb has 6 O at 1.82 to 2.11 Å [NbO₆ octahedron, uneven bonds, angles 77 to 100°]. Sb has 5 O (3 at 2.00 to 2.08 and 2 at 2.39 to 2.52 Å). O1 has 2 Nb at 1.87 and 2.10 Å (130° apart) and 1 Sb at 2.52 Å. O2 has 2 Nb at 1.82 and 2.06 Å (152° apart). O3 has 2 Sb at 2.00 and 2.08 Å and 1 Nb at 2.11 Å. O4 has 1 Nb at 1.93 Å and 2 Sb at 2.02 and 2.39 Å. The shortest Sb–Sb distance is 3.39 Å, Nb–Sb 3.52 Å and Nb–Nb 3.60 Å.", "Formation energy: −2.222 eV per atom, from bcc Nb (space group Im-3m), rhombohedral Sb (space group R-3m) and O₂ molecules.", "Magnetism: no moments.", "r²SCAN had relaxed the crystal to 13.63 Å³ per atom.", "Band gap (HSEsol): 3.68 eV, indirect, from Γ to a point near k = (0.44, 0.31, 0.06). The least direct gap is 3.77 eV, at Γ. On this structure r²SCAN's gap is 2.99 eV, and its least direct gap is 3.09 eV. Here k is in the reciprocal axes of the conventional cell."]}, "run_times": {"this_calculation": ["r²SCAN single point, 4 runs (24 atoms): from 11 s (18 k-points) to 36 s (120 k-points) on 4 vCPUs (AMD EPYC), summing to 1.8 min.", "r²SCAN relaxation (24 atoms, 36 k-points, 8 steps): 13 s on 16 vCPUs (Intel Xeon).", "HSEsol relaxation (24 atoms, 18 k-points, 12 steps): 19 min on 16 vCPUs (Intel Xeon).", "r²SCAN single point with band energies, 2 runs (24 atoms, 36 k-points): 15 s (bands at 29 k-points) and 17 s (bands at 71 k-points) on 16 vCPUs.", "HSEsol single point with band energies (24 atoms, 32 k-points, bands at 2 k-points): 2.2 min on 16 vCPUs (Intel Xeon).", "Together these used 6.0 vCPU-hours."]}}